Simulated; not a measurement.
{"formula": "Mn2Fe3Nb(PO4)6", "space_group": "R3", "property": "refractive index and optical absorption", "method": {"name": "r²SCAN+U by independent particles, moved to HSE06's gap, without excitons, local fields, phonons or spin–orbit coupling", "program": "dft", "known_error": "We have no test on magnets, and in our tests on 54 other crystals with direct gaps over 1.2 eV, it missed the refractive index measured below the gap by 3% on average."}, "notes": ["In a magnet one shift for all transitions is crude, and those within an ion's own shell, which colour many such crystals, are missing.", "The onsets share the error of HSE06's gap. In our tests on 44 magnetic insulators of 3d metals, HSE06 missed the measured gap, mostly an edge of absorption, by 0.7 eV on average, and was usually too wide.", "The remaining notes are on the crystal's structure and ground state.", "In our tests on oxides, the gap in r²SCAN with a U missed measured ones by 0.5 eV on average, and was about as often too wide as too narrow.", "r²SCAN+U can choose the wrong magnetic order, or give one to a crystal that really has none."], "values": {"refractive_index_at_long_wavelengths": 1.8, "electronic_permittivity": 3.24, "refractive_index_at_589_nm": 1.85, "refractive_index_at_589_nm_by_polarisation": {"across c": 1.84, "along c": 1.87}, "birefringence_at_long_wavelengths": 0.025, "birefringence_at_589_nm": 0.024, "abbe_number": 20, "onset_of_direct_absorption_at_1_per_μm_eV": 3.49, "onset_above_band_gap_eV": 0.07, "onset_of_direct_absorption_at_10_per_μm_eV": 4.23, "direct_absorption_at_589_nm_per_μm": 0, "efficiency_of_an_ideal_solar_cell_0.5_μm_thick_by_direct_absorption_percent": 1.2}, "structure": {"cell": {"a": 8.616, "c": 21.07}, "sites": [["Mn", "3a", 0, 0, -0.0003], ["Mn", "3a", 0, 0, 0.4959], ["Fe", "3a", 0, 0, 0.1423], ["Fe", "3a", 0, 0, 0.3503], ["Fe", "3a", 0, 0, 0.6398], ["Nb", "3a", 0, 0, 0.8508], ["P", "9b", 0.0035, 0.7105, 0.2457], ["P", "9b", 0.0362, 0.369, 0.4093], ["O", "9b", 0.0073, 0.1917, 0.8026], ["O", "9b", 0.0116, 0.8307, 0.9154], ["O", "9b", 0.0249, 0.1877, 0.4189], ["O", "9b", 0.1394, 0.6729, 0.9729], ["O", "9b", 0.1378, 0.4693, 0.351], ["O", "9b", 0.1427, 0.6751, 0.8525], ["O", "9b", 0.166, 0.4839, 0.7403], ["O", "9b", 0.1695, 0.6893, 0.24]], "relaxed_in": "r²SCAN+U (U = 1.7 eV on Mn and 2.5 eV on Fe)", "starting_structure": "a calculated one from the Materials Project"}, "ground_state": {"method": "r²SCAN+U", "program": "dft", "energy_above_hull_meV_per_atom": 7, "magnetic_order": "ferrimagnetic"}, "notes_on_the_results": {"notes": ["Every transition is moved up by 1.00 eV, which makes the least direct gap 3.42 eV, as in HSE06. That is also its band gap.", "The transition across r²SCAN+U's least direct gap, at Γ, is weak: its Kane energy 2|p|²/m is 0.01 eV, as a mean over polarisations (0.02 across c and 0.00 along c). That is summed over the 2 transitions within about 0.03 eV of the lowest. The first transition at that point whose mean Kane energy is 1 eV or more lies 2.05 eV higher.", "The polarisations' onsets lie close together: their spread, from where one reaches 1 per μm to where all do, is 0.01 eV.", "Up to 10 eV, the mean ε₂, smoothed by 0.1 eV, has peaks of 0.34 at 3.7 eV and 2.6 at 5.3 eV."]}, "run_times": {"this_property": ["HSE06 single point with band energies (36 atoms, 16 k-points, bands at 2 k-points, spin-polarised): 94 s on 16 vCPUs (AMD EPYC).", "r²SCAN+U single point with independent-particle optics (36 atoms, 98 k-points, 266 bands, k·p interpolation between the k-points, spin-polarised): 2.4 min on 16 vCPUs (AMD EPYC).", "r²SCAN+U single point with independent-particle optics (36 atoms, 98 k-points, 1 k-point for the optics, 80 empty bands, spin-polarised): 1.7 min on 16 vCPUs (AMD EPYC).", "Together these used 91 vCPU-minutes."]}}